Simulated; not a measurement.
{"formula": "Sr2Pt6AlB", "space_group": "R-3m", "property": "Bader charges", "method": {"name": "r²SCAN, with Bader's analysis of the density", "program": "our DFT code", "known_error": "In our tests on over 100 crystals, our DFT code's and VASP's mean charges of an element differed by 0.01 e in the median, and by about 0.3 e at most, in perchlorates, where our DFT code's match a calculation with all the electrons."}, "notes": ["A Bader charge is not an oxidation state: in a salt it's usually smaller, and in an alloy it also counts how the atoms share the space.", "Our own script averages the atoms' charges, and gives any maximum of the density on a bond between two like atoms of a non-metal or metalloid to those atoms.", "Electrons between the atoms, as in an electride, count as an atom's unless the density has a maximum there.", "The values leave out spin–orbit coupling."], "structure": {"cell": {"a": 5.813, "c": 18.937}, "sites": [["Sr", "6c", 0, 0, 0.2867], ["Pt", "18h", 0.1558, 0.8442, 0.1064], ["Al", "3a", 0, 0, 0], ["B", "3b", 0, 0, 0.5]], "relaxed_in": "r²SCAN", "starting_structure": "a calculated one from the Alexandria database"}, "values": {"mean_charges_e": {"Sr": 1.42, "Pt": -0.86, "Al": 2.0, "B": 0.29}, "mean_basin_volumes_Å3": {"Sr": 17.2, "Pt": 23.1, "Al": 6.3, "B": 5.7}}, "ground_state": {"method": "r²SCAN", "program": "our DFT code", "energy_above_hull_meV_per_atom": 72, "magnetic_order": "none"}, "run_times": {"this_property": ["Our DFT code, r²SCAN single point with Bader charges (10 atoms, 675 k-points): 60 s on 4 vCPUs (Intel Xeon)."]}}